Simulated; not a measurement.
{"formula": "Sr2Al6O11", "space_group": "Pnnm", "property": "elastic stiffness", "method": {"name": "r²SCAN, from the stresses under strains of about 1% with the atoms relaxed, at 0 K", "program": "dft", "known_error": "In our tests of r²SCAN on semiconductors and insulators without moments, the bulk modulus was typically 6% from the measured one (167 crystals), and the shear modulus 4%, mostly too high (57)."}, "notes": ["The constants are the independent ones, in Voigt's notation, with x along a and y in the plane of a and b.", "The first three moduli are a polycrystal's, as Hill's means of Reuss's and Voigt's bounds, and they give the sound speeds and the Debye temperature. The hydrostatic bulk modulus is a single crystal's, in the limit of zero pressure. The minimum conductivity is Cahill's estimate of what vibrations alone would carry in the same solid fully disordered, at high temperature, and isn't the crystal's.", "An elastically stable crystal can still have unstable vibrations.", "The remaining notes are on the crystal's structure and ground state.", "The gap in r²SCAN is typically 20 to 30% too narrow, by our tests."], "values": {"bulk_modulus_GPa": 123, "shear_modulus_GPa": 70.8, "young_modulus_GPa": 178, "poisson_ratio": 0.26, "elastically_stable": true, "elastic_constants_GPa": {"C11": 241, "C12": 74.9, "C13": 83.0, "C22": 178, "C23": 58.7, "C33": 279, "C44": 49.5, "C55": 80.8, "C66": 72.7}, "density_g_per_cm3": 3.79, "hydrostatic_bulk_modulus_GPa": 121, "bulk_modulus_bounds_GPa": [121, 126], "shear_modulus_bounds_GPa": [69.0, 72.7], "universal_anisotropy_index": 0.31, "bulk_over_shear_modulus": 1.74, "young_moduli_along_x_y_z_GPa": [196, 151, 243], "linear_compressibilities_along_x_y_z_per_TPa": [2.19, 4.0, 2.1], "longitudinal_sound_speed_km_per_s": 7.58, "transverse_sound_speed_km_per_s": 4.33, "mean_sound_speed_km_per_s": 4.81, "debye_temperature_K": 628, "minimum_lattice_thermal_conductivity_W_per_m_K": 1.7}, "structure": {"cell": {"a": 4.883, "b": 21.936, "c": 8.404}, "sites": [["Sr", "4g", 0.0392, 0.1545, 0], ["Sr", "4g", 0.3818, 0.6386, 0], ["Al", "2a", 0, 0, 0], ["Al", "2c", 0, 0.5, 0], ["Al", "4e", 0, 0, 0.3331], ["Al", "8h", 0.0085, 0.4256, 0.321], ["Al", "8h", 0.1191, 0.286, 0.2054], ["O", "4g", 0.062, 0.2966, 0], ["O", "4g", 0.3294, 0.4551, 0], ["O", "4g", 0.3267, 0.0558, 0], ["O", "8h", 0.0033, 0.6537, 0.3187], ["O", "8h", 0.0246, 0.7843, 0.2629], ["O", "8h", 0.1504, 0.9513, 0.163], ["O", "8h", 0.1773, 0.5482, 0.1583]], "relaxed_in": "r²SCAN", "starting_structure": "a measured one from the Crystallography Open Database"}, "ground_state": {"method": "r²SCAN", "program": "dft", "energy_above_hull_meV_per_atom": 0, "magnetic_order": "none"}, "run_times": {"this_property": ["r²SCAN relaxation in a fixed cell for the elastic constants, 2 runs (76 atoms, 24 k-points): 5 s (6 steps) and 5 s (5 steps) on one H100 GPU.", "r²SCAN relaxation in a fixed cell for the elastic constants, 5 runs (76 atoms, 24 k-points): from 34 s (2 steps) to 62 s (5 steps) on 16 vCPUs, summing to 4.0 min.", "Together these used 63 vCPU-minutes and 10 s of an H100."]}}